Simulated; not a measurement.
{"formula": "SrCoGa", "space_group": "P4/nmm", "property": "orbital make-up of the electronic states", "method": {"name": "r²SCAN+rVV10, with Löwdin's projections of the states", "program": "our DFT code", "known_error": "In our tests on 61 crystals, our DFT code and VASP agreed within 0.05 eV on a centre and 1 point on a share nine times in ten, but another choice of orbitals often changes a share by 10 to 60% of itself, and typically moves a centre by 0.1 eV, or by 0.3 for an early metal's d and 0.7 for a metal's p."}, "notes": ["Our DFT code projects the states on free atoms' orbitals, made orthogonal by Löwdin's method, and our own script averages over energy, so counts and shares are approximate.", "A shell's centre is the mean energy of the middle 80% of its filled states, over all its element's atoms, and its marks are the means around their 10% and 90% points. Its count includes its share of the bonds, so a formally empty shell has one too.", "Energies are from the Fermi level, and states are counted down to −12 eV, or −17 for Ga 4s and Ga 4p. A shell may have gaps between its marks, so its centre is a mean and needn't be a level. Weight in a distant band can pull a mark far out, and the centre too.", "Densities of states are of both spins, and are converged to about 5%, except beside narrow peaks and in dips. Those at the Fermi level are averaged over about 0.1 eV, so beside a steep edge they take in its tail.", "The rest of the states lies in shells that aren't named, such as most elements' outer s, or in no orbital, as between the atoms. Most metals' empty p shells aren't projected on, so their neighbours' counts and shares take in part of that weight.", "The empty d shell of Sr is projected on for the shares, and not for the counts.", "The d shell of Sr is wide enough to take in part of the neighbours' states, so its weight at the Fermi level can be too high.", "The remaining notes are on the crystal's structure and ground state.", "r²SCAN puts the magnetic metals Cr, Fe and Co too low in energy beside many of their compounds, so one that has been made can seem unstable, most of all where that element is among its competing phases.", "r²SCAN+rVV10 can give a metal moments that are too large, or that the real one lacks, and can choose the wrong order."], "caution": "The crystal's structure or ground state is in some doubt; see the notes after the results.", "structure": {"origin_choice": 2, "cell": {"a": 4.393, "c": 7.01}, "sites": [["Sr", "2c", 0.25, 0.25, 0.3174], ["Co", "2a", 0.75, 0.25, 0], ["Ga", "2c", 0.25, 0.25, 0.8429]], "relaxed_in": "r²SCAN+rVV10", "starting_structure": "a calculated one from the Alexandria database"}, "values": {"filled_shells": {"Co 3d": {"electrons_per_atom": 7.8, "centre_eV": -2.19, "lower_mark_eV": -3.5, "upper_mark_eV": -0.9}, "Ga 4s": {"electrons_per_atom": 1.5, "centre_eV": -6.5, "lower_mark_eV": -8.0, "upper_mark_eV": -2.7}, "Ga 4p": {"electrons_per_atom": 2.9, "centre_eV": -2.17, "lower_mark_eV": -4.1, "upper_mark_eV": -0.7}}, "states_at_the_fermi_level_per_eV_per_atom": 0.72, "mean_states_per_eV_per_atom_in_ranges_from_the_fermi_level": {"−1.5 to 0 eV": 0.75, "−0.3 to 0 eV": 0.4, "0 to 0.3 eV": 0.75, "0 to 1.5 eV": 0.79}, "shares_at_the_fermi_level_percent": {"Sr 4d": 32, "Co 3d": 29, "Ga 4p": 28, "Ga 4s": 1, "the rest": 10}, "states_at_the_fermi_level_per_eV_per_atom_of_its_element": {"Sr 4d": 0.69, "Co 3d": 0.63, "Ga 4s": 0.029, "Ga 4p": 0.6}}, "ground_state": {"method": "r²SCAN+rVV10", "program": "our DFT code", "energy_above_hull_meV_per_atom": 150, "magnetic_order": "antiferromagnetic"}, "notes_on_the_results": {"notes": ["Within 1.5 eV of the Fermi level the density of states, per eV and atom and averaged over about 0.1 eV, is highest (1.32) at −0.90 eV. It stays above half of that from −1.33 to −0.68 eV. Within 1.5 eV of the Fermi level it is lowest (0.24) at −0.30 eV.", "The remaining notes are on the crystal's structure and ground state.", "The crystal's strongest bonds, judged by their lengths, formed layers before its relaxation, and now form a three-dimensional network."]}, "run_times": {"this_property": ["Our DFT code, r²SCAN+rVV10 single point with density of states, 2 runs (6 atoms, 320 k-points, 2,250-point k-mesh for the density of states, spin-polarised): 49 to 52 s each on 16 vCPUs (AMD EPYC).", "Of these, the runs added for the analysis of the shells (methods run: r²SCAN+rVV10) used 13 vCPU-minutes.", "Of these, the runs added for the analysis of the Fermi level (methods run: r²SCAN+rVV10) used 14 vCPU-minutes.", "A calculation may also rest on runs that weren't added for it."]}}